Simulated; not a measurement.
{"formula": "BaMoO4", "space_group": "I4_1/a", "property": "the gap in a hybrid whose share of exact exchange follows the crystal's screening", "method": {"name": "a dielectric-dependent hybrid, starting from the crystal as relaxed in r²SCAN", "program": "dft", "run_in": "DD-r²SCANH with spin–orbit coupling", "in_general": "DD-r²SCANH is r²SCAN with a share 1/ε∞ of exact exchange at every range. Elements beyond Ni bring spin–orbit coupling, except beside some lanthanides. Zero-point motion, narrowing wide gaps by up to 1 eV, is omitted. Allowing for both, over 39 solids (Riemelmoser et al., 2026, Nat. Commun. 17, 8323) its mean error was 0.1 eV for gaps under 4.5 eV and 0.4 above. HSE06 rivals it only below 2 eV. The DFT code gives the permittivity and the levels, and our own scripts find the band edges among them.", "caveats": ["This hybrid has no fitted number, but its authors chose r²SCAN as its base by agreement with measured band gaps, and this crystal may have been among those compared."]}, "notes": ["The DFT code calculated the crystal as relaxed in r²SCAN, with no atom moved, in the dielectric-dependent hybrid DD-r²SCANH, which here is r²SCAN with 29.6% exact exchange at every range."], "structure": {"origin_choice": 2, "cell": {"a": 5.615, "c": 12.761}, "sites": [["Ba", "4a", 0, 0.25, 0.125], ["Mo", "4b", 0, 0.25, 0.625], ["O", "16f", 0.1209, 0.0177, 0.7025]], "relaxed_in": "r²SCAN", "starting_structure": "a measured one from the Crystallography Open Database"}, "values": {"band_gap_by_DD-r²SCANH_in_eV": 7.05, "excess_of_the_least_direct_gap_over_the_band_gap_by_DD-r²SCANH_in_eV": 0, "electronic_permittivity_by_r²SCAN": 3.38}, "notes_on_the_results": {"notes": ["That share is the inverse of the electronic permittivity, which by perturbation theory in r²SCAN is 3.38, the mean of the principal values 3.36, 3.38 and 3.38.", "Band gap in DD-r²SCANH, with spin–orbit coupling: 7.05 eV, direct, at Γ. Without the coupling the band gap is 7.06 eV."]}, "run_times": {"this_calculation": ["r²SCAN DFPT permittivity and Born charges with their ground state (12 atoms, 4×4×4 k-mesh): 48 s on 16 vCPUs (Intel Xeon).", "r²SCAN-based global hybrid single point with band energies (12 atoms, 32 k-points, bands at 3 k-points): 52 s on 16 vCPUs (Intel Xeon).", "r²SCAN+SOC single point with band energies (12 atoms, 32 k-points, with a search for the band edges over many further k-points): 50 s on 16 vCPUs (Intel Xeon).", "r²SCAN-based global hybrid+SOC single point (12 atoms, 32 k-points): 3.8 min on 16 vCPUs (Intel Xeon).", "Together these used 1.7 vCPU-hours."]}}